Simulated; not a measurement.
{"what": "The passage of one F atom through graphene with a divacancy whose 4 rim atoms each carry one H.", "series": ["Non-metal atoms through graphene with a divacancy whose 4 rim atoms each carry one H (the atom changes)", "F atoms through openings in graphene (the opening changes)"], "method": "Plane-wave PAW DFT in VASP 6.6.1, with Gaussian smearing of 0.05 eV, and a correction of the energy for the cell's dipole. Structures, and every value that names no other method, are from r²SCAN+rVV10 on a shifted 2×2 k-mesh, at its own lattice constant. Structures, paths and vibrations are on quicker settings (450 eV, coarser grids and softer datasets), and the values under energies are single points at 500 eV. At each minimum and top the next lower total moment was tried too. So was the next higher, if the free guest and the empty sheet have that much, if moments were opposed, or if the gap for turning a spin was under 1.2 eV. Where a low-lying state had two or more unpaired electrons on separate atoms, one start with those opposed was tried as well. The values of HSE06+D3(BJ), rev-vdW-DF2, RPBE+D3(0) are single points at those structures, from r²SCAN+rVV10's lowest spin state and any of another total within 0.4 eV, and not their own minima or saddles. D3 is added by the library dftd3, with no three-body term. Each value under energies includes the change that r²SCAN+rVV10 gave on a shifted 4×4 k-mesh. The periodic cell is neutral, with one guest, and the sheet free-standing, with no substrate or field. Spin is collinear, with no spin–orbit coupling. Energies are static, with no zero-point or thermal terms, except where they say so.", "search": "The learned potential PET-MAD-S 1.6 proposed the structures: it dropped the atom on up to ten spots of each face (or of one, where they're alike) and put it at 16 random places in the sheet, all within 2.5 Å of the defect's middle, and relaxed 4 ways through, of which 1 had its minima relaxed in DFT. The minima and tops given here were then relaxed in r²SCAN+rVV10, with every atom free and the cell fixed, by our own optimiser. A hop's images were roughly relaxed across it, each with a spring to its proposed place, and its saddle was then converged with no spring. A saddle's order was tested only in the guest's own vibrations. The atom was also dropped into the widest channel in r²SCAN+rVV10 itself, and straight over the potential's best landing if that lay within the sheet and no other drop had reached it. The path is the lowest over all those hops, which may be joined through copies by symmetry. Hops that looked far lower than the highest weren't climbed. No path was tried on which the atom stays behind in place of one of the sheet's, or carries one away, so a lower route may exist.", "lab_check": "This kind missed its only measured barrier: r²SCAN+rVV10 gives 4.2 eV for H through flat graphene, four times the 1.0 eV that one lab infers for it (Sun et al., arXiv:1912.09220), perhaps of another process. H's binding to graphene is within 3% of a value inferred from its lifetime on graphite, and Si's bond in graphene's vacancy within 4% of its imaged length. Six of seven observed sites or moments are right. The exception is H on h-BN, which is seen on B in a thin film, and here rests unbonded. Nothing is checked for the chalcogenides, or for a barrier at a defect.", "known_errors": "The search can miss a lower path or minimum. Two random cases that were searched again, harder and from another seed, gave the same within 1 meV, which is too few to say how often. The cell's size is still untested for atoms. The other functionals are at the main one's lattice constant, so part of their spread is strain. In graphene and h-BN, RPBE gains about 0.8 eV for each Å by which the sheet's bonds lengthen in all, which can be most of a low barrier, and rev-vdW-DF2 a third of that. ", "definitions": "A minimum counts if the guest has pulled none of the sheet's atoms from its place and lies within 3.3 Å of the defect's axis, or else only where no other was found. A landing is the lowest such one that an atom dropped from that side relaxed into, which can lie within the sheet, or any lower one on the paths at over 0.5 Å from the middle on that side, if the way from there has the same top. A barrier is the path's top over that landing, so it leaves out the energy to get away again afterwards. The binding energy is the free atom's and the empty sheet's, less that of the deepest minimum that counts, which needn't lie on the path. A height is over the sheet's middle plane, as that lies about the atom. ", "empty_sheet": {"cell": "C70H4", "lattice_constant_A": 2.456, "faces_are_alike": true, "widest_straight_channel_radius_to_the_nuclei_A": 1.35, "buckling_A": 1.18, "cell_moment_muB": 0, "about": "It was relaxed from the lowest form that an earlier search, in our DFT code, had found from starts near the plain cut. One whose atoms have hopped to other sites could be lower.", "largest_move_as_the_opening_relaxed_A": 1.49}, "free_atom_moment_muB": {"r²SCAN+rVV10": 1.0, "HSE06+D3(BJ)": 1.0, "rev-vdW-DF2": 1.0, "RPBE+D3(0)": 1.0}, "outcome": "The highest hop stays outside the sheet, on one face, so the crossing itself is easier than the barrier.", "energies": {"barrier_from_above_eV": {"r²SCAN+rVV10": 1.91, "HSE06+D3(BJ)": 2.19, "rev-vdW-DF2": 1.7, "RPBE+D3(0)": 1.67}, "binding_energy_eV": {"r²SCAN+rVV10": 2.54, "HSE06+D3(BJ)": 2.38, "rev-vdW-DF2": 2.79, "RPBE+D3(0)": 2.49}, "top_over_the_free_atom_eV": {"r²SCAN+rVV10": -0.64, "HSE06+D3(BJ)": -0.19, "rev-vdW-DF2": -1.09, "RPBE+D3(0)": -0.82}, "deepest_minimum_over_half_a_molecule_of_F₂_eV": {"r²SCAN+rVV10": -1.7, "HSE06+D3(BJ)": -1.62, "rev-vdW-DF2": -1.61, "RPBE+D3(0)": -1.51}, "top_over_half_a_molecule_of_F₂_eV": {"r²SCAN+rVV10": 0.2, "HSE06+D3(BJ)": 0.57, "rev-vdW-DF2": 0.09, "RPBE+D3(0)": 0.16}, "deepest_minimum_over_an_adatom_on_the_perfect_sheet_eV": {"r²SCAN+rVV10": -1.03, "HSE06+D3(BJ)": -1.14, "rev-vdW-DF2": -0.9, "RPBE+D3(0)": -0.96}, "top_over_an_adatom_on_the_perfect_sheet_eV": {"r²SCAN+rVV10": 0.87, "HSE06+D3(BJ)": 1.05, "rev-vdW-DF2": 0.8, "RPBE+D3(0)": 0.71}}, "agreement": {"barrier_from_above": "The 4 functionals span 0.52 eV (27% of r²SCAN+rVV10's value), and agree on the sign.", "binding_energy": "The 4 functionals span 0.41 eV (16% of r²SCAN+rVV10's value), and agree on the sign.", "top_over_the_free_atom": "The 4 functionals span 0.90 eV (141% of r²SCAN+rVV10's value), and agree on the sign."}, "the_guest's_vibrations_per_cm": {"about": "Harmonic, and negative where imaginary. The sheet is held still, so the top's lowest, which is taken as the one along the path, can be real. Those under about 100, or 200 for H, are within the noise.", "at_the_landing_from_above": [244, 251, 572], "at_the_top": [66, 195, 229]}, "what_zero_point_energy_would_add_to_the_barrier_eV": -0.04, "rates": {"about": "Passages a second of an atom at the upper landing, by harmonic transition-state theory with no tunnelling: the prefactor times exp(−barrier/kT). The prefactor has only the guest's own vibrations and zero-point energy, with the sheet held still and soft or imaginary modes taken as at least 50 cm⁻¹, so it's rough, by a factor of ten or more. It leaves out getting away on the far side, and the atom's leaving, pairing or etching the sheet by easier ways.", "at_25_C": {"log10_of_the_prefactor_per_s": 13.5, "log10_of_the_rate_per_s": {"r²SCAN+rVV10": -18.8, "HSE06+D3(BJ)": -23.5, "rev-vdW-DF2": -15.2, "RPBE+D3(0)": -14.7}, "spread_in_decades": 8.8}, "at_400_C": {"log10_of_the_prefactor_per_s": 13.4, "log10_of_the_rate_per_s": {"r²SCAN+rVV10": -0.9, "HSE06+D3(BJ)": -3.0, "rev-vdW-DF2": 0.7, "RPBE+D3(0)": 0.9}, "spread_in_decades": 3.9}}, "landing_from_above": {"height_A": 1.92, "nearest_neighbours_A": {"C": [1.46]}, "moment_in_the_guest's_paw_sphere_muB": 0.03, "guest_bader_charge_e": -0.62, "largest_move_of_a_sheet_atom_A": 0.43, "cell_moment_muB": {"r²SCAN+rVV10": 1.0, "HSE06+D3(BJ)": 1.0, "rev-vdW-DF2": 0.98, "RPBE+D3(0)": 1.0}}, "top_of_the_path": {"height_A": -1.45, "nearest_neighbours_A": {"H": [1.78, 1.8], "C": [2.06, 2.23]}, "moment_in_the_guest's_paw_sphere_muB": 0.09, "guest_bader_charge_e": -0.64, "largest_move_of_a_sheet_atom_A": 1.41, "cell_moment_muB": {"r²SCAN+rVV10": 1.0, "HSE06+D3(BJ)": 1.0, "rev-vdW-DF2": 0.88, "RPBE+D3(0)": 0.96}, "energy_of_deforming_the_sheet_alone_eV": 1.37}, "path": {"about": "From above to below, in r²SCAN+rVV10 on the quicker settings and the coarser mesh. Energies count from the landing from above, and the images' include the smearing's entropy. Images are only roughly relaxed, on springs, and can lie a few per cent over a saddle. Of two humps in a hop that mirror each other only one was climbed.", "steps": [{"minimum_eV": 0.0, "height_A": 1.92, "nearest_neighbours_A": {"C": [1.46]}}, {"hop": "it gave no reliable top, but its images lie well under the highest hop's", "highest_image_eV": 1.29}, {"minimum_eV": 0.2, "height_A": 1.61, "nearest_neighbours_A": {"C": [1.49]}}, {"hop": "climbed", "top_eV": 1.3, "images_height_A": [1.61, 1.36, 0.98, 0.33, -0.06, -0.55, -0.98, -1.27], "images_eV": [0.2, 0.42, 0.97, 1.3, 1.22, 0.87, 0.51, 0.37], "images_cell_moment_muB": [1.0, 1.0, 1.0, 1.0, 1.0, 1.0, 1.0, 1.0]}, {"minimum_eV": 0.37, "height_A": -1.27, "nearest_neighbours_A": {"C": [1.4]}}, {"hop": "climbed", "top_eV": 1.85, "images_height_A": [-1.27, -1.01, -1.45, -1.32, -1.61], "images_eV": [0.37, 0.67, 1.85, 0.59, 0.2], "images_cell_moment_muB": [1.0, 1.0, 1.0, 1.0, 1.0]}, {"minimum_eV": 0.2, "height_A": -1.61, "nearest_neighbours_A": {"C": [1.49]}}, {"hop": "it gave no reliable top, but its images lie well under the highest hop's", "highest_image_eV": 1.29}, {"minimum_eV": 0.0, "height_A": -1.92, "nearest_neighbours_A": {"C": [1.46]}}], "crosses_this_far_from_the_axis_A": 0.7}, "structures": {"about": "Cartesian positions in Å, from r²SCAN+rVV10, of the guest and then of 24 of the sheet's atoms about its way.", "cell": [[14.737, 0.0, 0.0], [-7.368, 12.762, 0.0], [0.0, 0.0, 14.0]], "empty": ["C -1.83 2.49 0.25", "C -0.62 1.86 0.59", "C 1.84 -3.91 -0.17", "C 0.62 -1.86 -0.59", "C 1.83 -2.49 -0.25", "C 1.92 0.40 0.59", "C 3.07 -0.34 0.25", "C 0.61 2.52 0.53", "C 1.87 1.79 0.53", "C 0.62 3.92 0.31", "C 3.05 -1.76 0.00", "C 4.30 0.36 0.17", "C 3.08 2.50 0.31", "C -3.08 -2.50 -0.31", "C -3.07 0.34 -0.25", "C -1.92 -0.40 -0.59", "C -3.05 1.76 0.00", "C -0.62 -3.92 -0.31", "C -1.87 -1.79 -0.53", "C -0.61 -2.52 -0.53", "H -1.03 0.14 -0.87", "H -0.64 0.82 0.87", "H 1.03 -0.14 0.87", "H 0.64 -0.82 -0.87"], "landing_from_above": ["F 2.36 0.43 2.42", "C -1.83 2.48 0.20", "C -0.62 1.86 0.56", "C 1.83 -3.90 -0.14", "C 0.62 -1.84 -0.49", "C 1.82 -2.48 -0.19", "C 1.98 0.39 1.01", "C 3.09 -0.37 0.35", "C 0.62 2.51 0.49", "C 1.86 1.82 0.59", "C 0.62 3.92 0.24", "C 3.05 -1.74 0.04", "C 4.31 0.35 0.26", "C 3.07 2.50 0.37", "C -3.08 -2.50 -0.32", "C -3.07 0.34 -0.27", "C -1.92 -0.40 -0.59", "C -3.05 1.76 -0.03", "C -0.62 -3.91 -0.29", "C -1.87 -1.79 -0.51", "C -0.61 -2.51 -0.48", "H -1.04 0.14 -0.87", "H -0.65 0.83 0.90", "H 1.04 -0.14 1.03", "H 0.65 -0.79 -0.73"], "top_of_the_path": ["F 0.71 0.07 -1.34", "C -1.83 2.49 0.26", "C -0.61 1.86 0.56", "C 1.84 -3.88 -0.19", "C 0.64 -1.97 -1.06", "C 1.85 -2.47 -0.41", "C 1.91 0.38 0.51", "C 3.06 -0.33 0.16", "C 0.61 2.51 0.55", "C 1.87 1.79 0.54", "C 0.62 3.93 0.38", "C 3.04 -1.74 -0.13", "C 4.30 0.38 0.13", "C 3.08 2.50 0.36", "C -3.09 -2.49 -0.30", "C -3.07 0.35 -0.26", "C -1.93 -0.38 -0.64", "C -3.05 1.77 0.00", "C -0.62 -3.89 -0.29", "C -1.88 -1.78 -0.60", "C -0.63 -2.51 -0.65", "H -1.03 0.13 -0.97", "H -0.63 0.80 0.78", "H 1.03 -0.19 0.79", "H 0.74 -1.58 -2.06"]}, "run_times": ["r²SCAN+rVV10 relaxations of the perfect sheet's unit in VASP, at eight lattice constants (2 atoms): 292 s on 8 vCPUs (AMD EPYC).", "r²SCAN+rVV10 relaxation in VASP, with any trials of other spin states, 8 runs (74 to 75 atoms): 1,056 to 17,205 s each on 16 vCPUs (AMD EPYC, Intel Xeon).", "a search for resting places and paths, by the learned potential PET-MAD-S 1.6 (75 atoms): 1,286 s on 8 vCPUs (AMD EPYC).", "r²SCAN+rVV10 relaxation of one image across its path, in VASP, 16 runs (75 atoms): 652 to 2,557 s each on 16 vCPUs (AMD EPYC, Intel Xeon).", "r²SCAN+rVV10 search for a saddle in VASP, which didn't settle (75 atoms): 16,222 s on 16 vCPUs (AMD EPYC).", "r²SCAN+rVV10 search for a saddle in VASP, with the guest's vibrations and any trials of other spin states there, 2 runs (75 atoms): 3,328 to 4,520 s each on 16 vCPUs (AMD EPYC).", "single points in VASP, with any trials of other spin states, by r²SCAN+rVV10, rev-vdW-DF2, RPBE+D3(0), 3 runs (74 to 75 atoms): 4,827 to 12,973 s each on 16 vCPUs (AMD EPYC).", "single points in VASP, with any trials of other spin states, by r²SCAN+rVV10, HSE06+D3(BJ), 3 runs (74 to 75 atoms): 1,882 to 3,970 s each on 32 vCPUs (AMD EPYC, Intel Xeon).", "single points in VASP, with any trials of other spin states, by r²SCAN+rVV10 (74 atoms): 2,000 s on 16 vCPUs (AMD EPYC).", "the guest's vibrations by finite differences, in r²SCAN+rVV10, in VASP (75 atoms): 1,428 s on 16 vCPUs (AMD EPYC).", "single points in VASP, with any trials of other spin states, by r²SCAN+rVV10, rev-vdW-DF2, RPBE+D3(0), 2 runs (1 to 2 atoms): 195 to 366 s each on 8 vCPUs (AMD EPYC).", "single points in VASP, with any trials of other spin states, by r²SCAN+rVV10, HSE06+D3(BJ), 2 runs (1 to 2 atoms): 161 to 342 s each on 8 vCPUs (AMD EPYC).", "single points in VASP, with any trials of other spin states, by r²SCAN+rVV10 (1 atoms): 207 s on 8 vCPUs (AMD EPYC).", "r²SCAN+rVV10 relaxation in VASP, with any trials of other spin states (2 atoms): 161 s on 8 vCPUs (Intel Xeon)."]}